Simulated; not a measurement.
{"formula": "Mg2Au3Zn5", "space_group": "Cmc2_1", "property": "Mössbauer parameters", "of": {"nucleus": "197Au"}, "method": {"name": "r²SCAN", "program": "dft", "known_error": "Those of linear gold(I) were 11 to 38% too small, and those of square-planar gold(III) up to 1.9 mm/s off, most of all where the measured one is near zero."}, "notes": ["Spin–orbit coupling is left out, which can move the gradients at and beside Au. In our tests it moved some heavy elements' by next to nothing, and Bi's in Bi₂Se₃ by over half.", "The line was fitted to shifts from −1.47 to +2.45 mm/s, so one outside that range may be further off."], "caution": "Some of these results are doubtful; see the notes after them.", "structure": {"cell": {"a": 4.32, "b": 25.109, "c": 6.205}, "sites": [["Mg", "4a", 0, 0.0248, 0], ["Mg", "4a", 0, 0.3015, 0.2694], ["Au", "4a", 0, 0.1232, 0.7908], ["Au", "4a", 0, 0.2732, 0.7877], ["Au", "4a", 0, 0.4692, 0.7974], ["Zn", "4a", 0, 0.0915, 0.3819], ["Zn", "4a", 0, 0.1936, 0.0842], ["Zn", "4a", 0, 0.1948, 0.4887], ["Zn", "4a", 0, 0.3777, 0.6], ["Zn", "4a", 0, 0.4304, 0.189]], "relaxed_in": "r²SCAN", "starting_structure": "a calculated one from the Alexandria database"}, "values": {"sites": {"Au1": {"isomer_shift_mm_per_s": null, "quadrupole_splitting_mm_per_s": -0.91, "Vzz_1e21_V_per_m2": -7.9, "asymmetry": 0.74, "Vzz_axis": "towards a neighbouring Zn"}, "Au2": {"isomer_shift_mm_per_s": null, "quadrupole_splitting_mm_per_s": -1.25, "Vzz_1e21_V_per_m2": -11.4, "asymmetry": 0.44, "Vzz_axis": "along a"}, "Au3": {"isomer_shift_mm_per_s": null, "quadrupole_splitting_mm_per_s": 1.48, "Vzz_1e21_V_per_m2": 13.3, "asymmetry": 0.58, "Vzz_axis": "at 58° to its shortest bond (to Zn)"}}}, "ground_state": {"method": "r²SCAN", "program": "dft", "energy_above_hull_meV_per_atom": 28, "magnetic_order": "none"}, "notes_on_the_results": {"notes": ["The parameters are for atoms at rest. Velocities are for the γ ray of 77.3 keV. The splitting has the sign of eQVzz, for the ground level's tabulated quadrupole moment Q of +547 mb (Stone, IAEA, INDC(NDS)-0833, 2021). A site's number counts its element's sites in the structure's order.", "At Au1 the isomer shift comes out as +4.40 mm/s.", "At Au1, a coarser mesh of k-points changes the quadrupole splitting by 0.12 mm/s.", "At Au2 the isomer shift comes out as +4.37 mm/s.", "At Au2, a coarser mesh of k-points changes the quadrupole splitting by 0.06 mm/s.", "At Au3 the isomer shift comes out as +4.40 mm/s.", "By Löwdin's projections in the DFT code, Au1's d orbitals hold 9.78 electrons, and dxy + dx²−y² − (dxz + dyz)/2 − dz² is +0.02, with z along the axis of Vzz; Au2's d orbitals hold 9.79 electrons, and dxy + dx²−y² − (dxz + dyz)/2 − dz² is +0.01, with z along the axis of Vzz; Au3's d orbitals hold 9.80 electrons, and dxy + dx²−y² − (dxz + dyz)/2 − dz² is −0.02, with z along the axis of Vzz. These counts move charge from anions to cations, so they compare only between sites with like neighbours, and to about 0.03 electron. A positive imbalance makes Vzz more positive, but uneven p orbitals, which aren't counted, often outweigh it.", "The isomer shift is against a source in Pt, from the density at the nucleus by a straight line that is fitted to the measured shifts of 12 sites. It misses those by nearly a fifth of their range, so the shift isn't given as a value."]}, "run_times": {"this_property": ["r²SCAN single point with electric field gradients (20 atoms, 540 k-points): 2.5 min on 4 vCPUs (Intel Xeon).", "r²SCAN single point with electric field gradients on a coarser k-mesh as a check (20 atoms, 336 k-points): 3.0 min on 4 vCPUs (Intel Xeon).", "r²SCAN single point (20 atoms, 336 k-points): 2.1 min on 16 vCPUs (Intel Xeon).", "Together these used 55 vCPU-minutes."]}}